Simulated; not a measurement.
{"formula": "CsKReS4", "space_group": "P2_1/m", "property": "Bader charges", "method": {"name": "r²SCAN+rVV10, with Bader's analysis of the density", "program": "our DFT code", "known_error": "In our tests on over 100 crystals, our DFT code's and VASP's mean charges of an element differed by 0.01 e in the median, and by about 0.3 e at most, in perchlorates, where our DFT code's match a calculation with all the electrons."}, "notes": ["Sites are numbered by element in the order of the structure's list, and are given only where an element's atoms differ by 0.05 e or more.", "A Bader charge is not an oxidation state: in a salt it's usually smaller, and in an alloy it also counts how the atoms share the space.", "Our own script averages the atoms' charges, and gives any maximum of the density on a bond between two like atoms of a non-metal or metalloid to those atoms.", "Electrons between the atoms, as in an electride, count as an atom's unless the density has a maximum there.", "The values leave out spin–orbit coupling.", "The remaining notes are on the crystal's structure and ground state.", "The magnetic orders were compared without spin–orbit coupling, which is strong on Re, and can change which is lowest.", "r²SCAN+rVV10 can give a metal moments that are too large, or that the real one lacks, and can choose the wrong order."], "caution": "The crystal's structure or ground state is in some doubt; see the notes after the results.", "values": {"mean_charges_e": {"Cs": 0.83, "K": 0.83, "Re": 1.35, "S": -0.75}, "charges_of_unlike_sites_e": {"S1": -0.82, "S2": -0.76, "S3": -0.72}, "mean_basin_volumes_Å3": {"Cs": 36.3, "K": 20.7, "Re": 16.8, "S": 33.1}}, "structure": {"cell": {"a": 6.438, "b": 6.889, "c": 9.738, "beta": 107.21}, "sites": [["Cs", "2e", 0.2308, 0.25, 0.1099], ["K", "2e", 0.8012, 0.25, 0.5096], ["Re", "2e", 0.3787, 0.25, 0.7191], ["S", "2e", 0.2952, 0.25, 0.4839], ["S", "2e", 0.7288, 0.25, 0.8166], ["S", "4f", 0.2369, 0.5049, 0.786]], "relaxed_in": "r²SCAN+rVV10", "starting_structure": "a calculated one from the Alexandria database"}, "ground_state": {"method": "r²SCAN+rVV10", "program": "our DFT code", "energy_above_hull_meV_per_atom": 17, "magnetic_order": "ferromagnetic", "kind_of_order_is_decided_in_this_method": false}, "notes_on_the_results": {"notes": ["The remaining notes are on the crystal's structure and ground state.", "The magnetic order is undecided, since the lowest states are too close to rank with confidence."]}, "run_times": {"this_property": ["Our DFT code, r²SCAN+rVV10 single point with Bader charges (14 atoms, 240 k-points, spin-polarised): 79 s on 16 vCPUs (Intel Xeon)."]}}